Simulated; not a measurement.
{"formula": "Sr2Ca2As2O", "space_group": "I4/mmm", "property": "shifts of the vibrations at Γ with pressure", "method": {"name": "harmonic modes at Γ, from force constants by displacements in r²SCAN+rVV10, in cells with 2% less and more volume, with the shape and atoms relaxed", "program": "The DFT code, with our own scripts for the modes and their slopes", "known_error": "In our tests on 14 insulators without moments, half of 62 measured slopes, all under 10 cm⁻¹ per GPa, were met within 0.4, and nine in ten within 1.1."}, "notes": ["A Grüneisen parameter is −d ln ν/d ln V, and a slope is that times the frequency over the bulk modulus, both at zero pressure and 0 K.", "In our tests, two codes' Grüneisen parameters differed by up to 0.15 for lines above 170 cm⁻¹, and mostly by up to 0.4 for those from 90 to 150, and none under 90 was compared. For a line near 90 cm⁻¹ that pressure softens fast, they were −5.9 and −4.4.", "Polar modes are taken at their transverse frequencies.", "The remaining notes are on the crystal's structure and ground state.", "The gap in r²SCAN+rVV10 is typically 20 to 30% too narrow, by our tests."], "structure": {"cell": {"a": 4.6, "c": 16.058}, "sites": [["Sr", "4e", 0, 0, 0.1702], ["Ca", "4c", 0, 0.5, 0], ["As", "4e", 0, 0, 0.3682], ["O", "2a", 0, 0, 0]], "relaxed_in": "r²SCAN+rVV10", "starting_structure": "a calculated one, made by putting other elements into a structure from the Materials Project or the Crystallography Open Database and relaxing it with the learned potential PET-OMat"}, "values": {"highest_mode_slope_cm-1_per_GPa": 13.7, "highest_mode_gruneisen_parameter": 2.07, "least_gruneisen_parameter_of_modes_from_50_cm-1": 0.18, "modes": [{"frequency_cm-1": 91, "symmetry": "Eg", "allowed_in": "Raman", "gruneisen_parameter": 0.5, "slope_cm-1_per_GPa": 0.7, "kinetic_energy_and_motion": "Sr 63%, As 37%"}, {"frequency_cm-1": 104, "symmetry": "Eu", "allowed_in": "infrared", "gruneisen_parameter": 1.5, "slope_cm-1_per_GPa": 2.7, "kinetic_energy_and_motion": "Sr 57%, As 24%, Ca 18%"}, {"frequency_cm-1": 124, "symmetry": "Eg", "allowed_in": "Raman", "gruneisen_parameter": 2.1, "slope_cm-1_per_GPa": 4.5, "kinetic_energy_and_motion": "As 63%, Sr 37%"}, {"frequency_cm-1": 128, "symmetry": "A2u", "allowed_in": "infrared", "gruneisen_parameter": 3.4, "slope_cm-1_per_GPa": 7.3, "kinetic_energy_and_motion": "Sr 52%, As 34%"}, {"frequency_cm-1": 137, "symmetry": "A1g", "allowed_in": "Raman", "gruneisen_parameter": 2.0, "slope_cm-1_per_GPa": 4.6, "kinetic_energy_and_motion": "Sr 99%"}, {"frequency_cm-1": 144, "symmetry": "Eu", "allowed_in": "infrared", "gruneisen_parameter": 1.6, "slope_cm-1_per_GPa": 4.0, "kinetic_energy_and_motion": "Ca 57%, As 40%"}, {"frequency_cm-1": 145, "symmetry": "B2u", "allowed_in": "neither Raman nor infrared", "gruneisen_parameter": 0.8, "slope_cm-1_per_GPa": 1.9, "kinetic_energy_and_motion": "Ca 100%"}, {"frequency_cm-1": 162, "symmetry": "A1g", "allowed_in": "Raman", "gruneisen_parameter": 1.3, "slope_cm-1_per_GPa": 3.5, "kinetic_energy_and_motion": "As 99%"}, {"frequency_cm-1": 174, "symmetry": "A2u", "allowed_in": "infrared", "gruneisen_parameter": 2.17, "slope_cm-1_per_GPa": 6.4, "kinetic_energy_and_motion": "Ca 41%, As 30%, O 29%"}, {"frequency_cm-1": 252, "symmetry": "Eu", "allowed_in": "infrared", "gruneisen_parameter": 0.35, "slope_cm-1_per_GPa": 1.5, "kinetic_energy_and_motion": "Ca 84%"}, {"frequency_cm-1": 300, "symmetry": "A2u", "allowed_in": "infrared", "gruneisen_parameter": 0.18, "slope_cm-1_per_GPa": 0.9, "kinetic_energy_and_motion": "O 54%, Ca 39%"}, {"frequency_cm-1": 389, "symmetry": "Eu", "allowed_in": "infrared", "gruneisen_parameter": 2.07, "slope_cm-1_per_GPa": 13.7, "kinetic_energy_and_motion": "O 78%, Ca 22%; stretches Ca–O"}], "bulk_modulus_GPa": 59, "percent_change_of_axes_for_1_percent_of_volume": {"a": 0.31, "c": 0.38}}, "ground_state": {"method": "r²SCAN+rVV10", "program": "dft", "energy_above_hull_meV_per_atom": 0, "magnetic_order": "none"}, "notes_on_the_results": {"notes": ["A separate calculation of its harmonic spectrum, by frozen waves, found no imaginary mode at its own wavevectors."]}, "run_times": {"this_property": ["r²SCAN+rVV10 relaxation in a fixed cell, 5 runs (7 atoms, 243 k-points): from 7 s (3 steps) to 9 s (4 steps) on 16 vCPUs (AMD EPYC), summing to 39 s.", "r²SCAN+rVV10 finite-difference Γ-point phonons with their ground state, 3 runs (7 atoms, 147 k-points): 39 to 61 s each on 16 vCPUs (Intel Xeon), summing to 2.4 min.", "Together these used 48 vCPU-minutes."]}}